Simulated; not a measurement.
{"material": "HfO2 with La on 12.5% of the cation sites and compensating vacancies on 3.12% of the O sites, with the dopants clustered on neighbouring sites, stress-free", "series": ["HfO2 with 4 La on cation sites and 2 anion vacancies, in a cell of 32 formula units, stress-free: the dopants' arrangement changes", "HfO2 with 4 X on cation sites and 2 anion vacancies, in a cell of 32 formula units, with the dopants clustered on neighbouring sites, stress-free: the element X changes"], "method": "Plane-wave PAW DFT in our DFT code, with static nuclei, in a neutral periodic cell of 32 formula units, Hf28La4O62. Structures were searched with the learned potential PET-MAD, which also proposed the steps, and relaxed on r²SCAN+rVV10's forces at the k-point (¼, ¼, ¼). Values in r²SCAN, PBEsol and LDA are each relaxed again in that functional, on its own lattice, and HSE06's are single points on the r²SCAN+rVV10 structures. Energies, gaps and charges are taken on four k-points that include Γ, after a search for lower electronic states, which also tries spin in the main method, and in the others if the gap is narrow. A gap is between the last filled and the first empty level there, a defect's included. The smooth cutoff is centred at 570 eV, or 510 eV in HSE06. The cell's edges are free and its angles held. The polar phase's long axis is a, its polar and spacer layers alternate along b, and its polar axis is c. Space groups are those of the pure oxides. The starting state was tested for a plateau by relaxing its atoms further, towards 0.001 eV/Å, and then its cell if they moved, and any fall of over 0.5 meV per formula unit was kept. The reversed states and any minimum on a route weren't tested so. Coordinations are Hoppe's effective ones, with their weighted bond lengths. The dopants' and vacancies' sites aren't searched again in the reversed state, so it can differ in energy. Uniform reversal is a climbing elastic band on which the rows of anions along c are held in step, as is the ions' net shift along a and b. The atoms are otherwise free. A barrier is its top over the starting state. That top wasn't tested for a second unstable direction, so a lower way may lie beside it. The polarisation is half the charge that a reversal moves along c, by Berry phases. Those phases, and the images' and the reversed state's energies, are at (¼, ¼, ¼). The steepest slope is the field along c at which the band's own path would run downhill throughout. Nothing is relaxed in a field, so it only estimates the intrinsic coercive field. Real films switch by nuclei and moving walls, at lower fields. The free path holds no atoms, and its barrier depends on the cell's size. It was searched with PET-MAD, on which its way between the saddles rests. The other methods have only the saddle that is highest in the main one.", "known_errors": ["The checks against measurements give mean differences, for r²SCAN+rVV10 unless another method is named. Our marks were set beforehand. A value's is in brackets, and changes between compositions or stresses have to be within 50% of their size, with 80% going the right way.", "The polarisation by the tetragonal route, against spontaneous ones inferred from Y-doped HfO2 films: 12% off on 3 values (mark 20%). This met our marks.", "That polarisation, against √3 times the remanent one of (111) HfO2 films with Ce, Y or Zr: 2.1 times as large on 5 values (mark 20%); the changes are 46% off; 2 of 2 go the right way. This missed our marks. A remanent value counts only the part of a film that is polar and switches.", "The steepest slope of a uniform reversal's energy against its polarisation, on the route where it's least, against the coercive fields along c of (111) HfO2 films with Ce, Y or Zr: 7.7 times as large on 5 values (mark 50%). This missed our marks. Films switch by nuclei and moving walls.", "Barriers have no measured values. Other dopants weren't checked, nor the effects of vacancies or strain.", "VASP's r²SCAN+rVV10 differs by 4% on 22 barriers (of 74 meV per formula unit on average).", "In undoped crystals, on 24 barriers (of 106 meV per formula unit on average), the differences from the RPA are 5% for r²SCAN+rVV10, 7% for r²SCAN, 5% for PBEsol, 9% for LDA and 12% for HSE06.", "The free path is searched twice, the second time harder, and the lower sound one is kept. ", "Our DFT code warns that the Berry phases' mesh is coarse, but 2×2×4 k-points changed 15 polarisations by 0.3% at most.", "Another quasi-random arrangement of the dopants changed 48 uniform barriers by 11% on average, and 37 meV per formula unit at most."], "doubts": ["Some of these results are doubtful; see the notes after them."], "starting_state": {"r²SCAN+rVV10": {"a_b_c_A": [5.248, 5.114, 5.166], "volume_per_cation_site_A3": 34.66, "by_element": {"La": {"coordination": 6.5, "bond_A": 2.403, "bader_charge_e": 2.15}, "Hf": {"coordination": 6.4, "bond_A": 2.126, "bader_charge_e": 2.72}, "O": {"coordination": 3.2, "bond_A": 2.138, "bader_charge_e": -1.37}}, "mean_anion_shifts_from_fluorite_A": {"tetragonal_along_a": 0.282, "polar_along_c": 0.216, "antipolar_along_c": 0.217}}, "gap_eV": {"r²SCAN+rVV10": 4.56, "HSE06": 5.72}}, "uniform_reversal": {"by the tetragonal structure": {"motion": "The threefold oxygens go back through their fluorite sites, and the same layers end polar.", "barrier_meV_per_formula_unit": {"r²SCAN+rVV10": 16.5, "r²SCAN": 18.3, "PBEsol": 12.6, "LDA": 8.9, "HSE06": 14.9}, "polarisation_uC_per_cm2": {"r²SCAN+rVV10": 38.9, "r²SCAN": 37.7, "PBEsol": 38.4, "LDA": 39.1}, "steepest_slope_as_a_field_there_and_back_MV_per_cm": {"r²SCAN+rVV10": [5.6, 5.6], "r²SCAN": [5.8, 5.8], "PBEsol": [4.5, 4.5], "LDA": [3.8, 3.5]}, "reversed_state's_energy_meV_per_formula_unit": {"r²SCAN+rVV10": 0.2, "r²SCAN": 0.2, "PBEsol": 0.3, "LDA": 0.2}, "r²SCAN+rVV10": {"band": "It began as a straight one by the undistorted tetragonal structure, since a band by way of the relaxed tetragonal minimum was higher.", "anions'_mean_travel_against_the_cations_A": 0.432, "effective_charge_of_an_anion_over_that_travel_e": -2.01, "images": {"charge_switched_uC_per_cm2": [0.0, 4.6, 10.0, 16.0, 22.1, 30.7, 39.0, 47.3, 55.5, 61.9, 67.7, 73.1, 77.7], "energy_meV_per_formula_unit": [0.0, 2.9, 9.2, 15.0, 16.6, 14.6, 13.2, 14.7, 16.6, 15.0, 9.3, 3.1, 0.2], "largest_force_left_eV_per_A": 0.04}}, "top": {"r²SCAN+rVV10": {"a_b_c_A": [5.221, 5.13, 5.149], "volume_per_cation_site_A3": 34.48, "by_element": {"La": {"coordination": 7.0, "bond_A": 2.41, "bader_charge_e": 2.14}, "Hf": {"coordination": 6.3, "bond_A": 2.129, "bader_charge_e": 2.73}, "O": {"coordination": 3.2, "bond_A": 2.145, "bader_charge_e": -1.37}}, "mean_anion_shifts_from_fluorite_A": {"tetragonal_along_a": 0.226, "polar_along_c": -0.087, "antipolar_along_c": -0.076}}, "gap_eV": {"r²SCAN+rVV10": 4.6, "HSE06": 5.77}}}, "with the layers changing roles": {"motion": "The spacer layers turn polar as the polar ones turn into spacers. Halfway is the Pbcn structure, or the tetragonal one where the antipolar shift vanishes.", "no_band_to_a_reversed_state": "In r²SCAN+rVV10 the reversed state relaxed to a structure nearer to the tetragonal phase. It ended 0.34 Å rms from the pure tetragonal phase, with 3 atoms over 0.7 Å from its sites, and 42% of the way to the polar phase."}, "across the cation planes": {"motion": "The threefold oxygens go on through a plane of cations, by the Pbcm structure. That moves charge the opposite way to the other two routes.", "barrier_meV_per_formula_unit": {"r²SCAN+rVV10": 227.4, "r²SCAN": 238.1, "PBEsol": 221.1, "LDA": 223.4, "HSE06": 255.1}, "polarisation_uC_per_cm2": {"r²SCAN+rVV10": 80.6, "r²SCAN": 81.0, "PBEsol": 81.3, "LDA": 82.7}, "steepest_slope_as_a_field_there_and_back_MV_per_cm": {"r²SCAN+rVV10": [22.7, 22.7], "r²SCAN": [24.2, 24.0], "PBEsol": [22.3, 22.2], "LDA": [22.9, 22.6]}, "reversed_state's_energy_meV_per_formula_unit": {"r²SCAN+rVV10": 0.1, "r²SCAN": 0.1, "PBEsol": 0.1, "LDA": -0.1}, "r²SCAN+rVV10": {"anions'_mean_travel_against_the_cations_A": 0.902, "effective_charge_of_an_anion_over_that_travel_e": -2.0, "images": {"charge_switched_uC_per_cm2": [0.0, 6.7, 12.9, 21.1, 31.6, 43.9, 55.8, 67.8, 80.5, 93.5, 104.6, 116.2, 129.0, 140.0, 148.2, 154.5, 161.2], "energy_meV_per_formula_unit": [0.0, 11.2, 38.8, 77.4, 126.8, 172.1, 212.7, 227.6, 215.5, 227.2, 214.1, 174.9, 128.6, 77.8, 38.9, 11.1, 0.1], "largest_force_left_eV_per_A": 0.04}}, "top": {"r²SCAN+rVV10": {"a_b_c_A": [5.326, 4.974, 5.147], "volume_per_cation_site_A3": 34.09, "by_element": {"La": {"coordination": 6.5, "bond_A": 2.412, "bader_charge_e": 2.14}, "Hf": {"coordination": 6.1, "bond_A": 2.116, "bader_charge_e": 2.7}, "O": {"coordination": 3.0, "bond_A": 2.122, "bader_charge_e": -1.36}}, "mean_anion_shifts_from_fluorite_A": {"tetragonal_along_a": 0.414, "polar_along_c": 0.596, "antipolar_along_c": 0.607}}, "gap_eV": {"r²SCAN+rVV10": 3.72, "HSE06": 4.76}}}}, "easiest_uniform_route": {"r²SCAN+rVV10": "by the tetragonal structure", "r²SCAN": "by the tetragonal structure", "PBEsol": "by the tetragonal structure", "LDA": "by the tetragonal structure", "HSE06": "by the tetragonal structure"}, "lowest_free_path_found": {"search": "PET-MAD relaxed 8 paths, towards 2 reversed states. The one that was kept, by its r²SCAN+rVV10 top, began as the route by the tetragonal structure, taken as a moving front. It has 2 high summits in PET-MAD, of which r²SCAN+rVV10 refined 1.", "barrier_meV_per_formula_unit": {"r²SCAN+rVV10": 7.6, "r²SCAN": 8.7, "PBEsol": 4.7, "LDA": 1.7, "HSE06": 5.5}, "r²SCAN+rVV10": {"barrier_eV_per_cell": 0.24, "barrier_over_the_lowest_uniform_one": 0.46, "rows_of_oxygen_at_the_top": {"under a fifth of the way": 0, "on their way": 3, "over four fifths of the way": 5}}, "top": {"r²SCAN+rVV10": {"a_b_c_A": [5.235, 5.125, 5.153], "volume_per_cation_site_A3": 34.57, "by_element": {"La": {"coordination": 7.0, "bond_A": 2.413, "bader_charge_e": 2.15}, "Hf": {"coordination": 6.4, "bond_A": 2.129, "bader_charge_e": 2.73}, "O": {"coordination": 3.2, "bond_A": 2.144, "bader_charge_e": -1.37}}, "mean_anion_shifts_from_fluorite_A": {"tetragonal_along_a": 0.234, "polar_along_c": -0.124, "antipolar_along_c": -0.123}}, "gap_eV": {"r²SCAN+rVV10": 4.54, "HSE06": 5.71}}}, "changes": {"from": "HfO2 with La on 12.5% of the cation sites and compensating vacancies on 3.12% of the O sites, stress-free", "the barrier to uniform reversal across the cation planes, in meV per formula unit": {"r²SCAN+rVV10": 42.5, "r²SCAN": 49.5, "PBEsol": 42.9, "LDA": 38.3, "HSE06": 54.7, "methods_agree_on_the_sign": "yes", "note": "The other case's record lists a doubt on this."}, "the barrier on the lowest free path found, in meV per formula unit": {"r²SCAN+rVV10": -81.2, "r²SCAN": -78.1, "PBEsol": -79.8, "LDA": -90.4, "HSE06": -82.5, "methods_agree_on_the_sign": "yes", "note": "The other case's record lists a doubt on this. The two paths lead to different reversed states, by different routes, which the methods can rank differently."}, "the polarisation that reverses across the cation planes, in μC/cm²": {"r²SCAN+rVV10": 6.4, "r²SCAN": 6.1, "PBEsol": 6.8, "LDA": 7.7, "methods_agree_on_the_sign": "yes", "note": "The other case's record lists a doubt on this."}}, "r²SCAN+rVV10_structure_at_the_top_by_the_tetragonal_structure": {"cell_A": [[10.443, 0.0, 0.0], [0.0, 10.261, 0.0], [0.0, 0.0, 10.297]], "fractional_positions": {"La": "0.9924 0.9904 0.0127; 0.9901 0.2548 0.2716; 0.2571 0.9996 0.2673; 0.2544 0.2559 0.0180", "Hf": "0.9941 0.0072 0.5187; 0.0020 0.2477 0.7658; 0.9899 0.5016 0.0128; 0.0029 0.5073 0.5200; 0.9947 0.7515 0.2745; 0.0084 0.7438 0.7683; 0.2530 0.0116 0.7632; 0.2439 0.2474 0.5222; 0.2635 0.4975 0.2840; 0.2509 0.5036 0.7728; 0.2591 0.7588 0.9948; 0.2412 0.7544 0.5203; 0.4973 0.9902 0.0013; 0.4910 0.0099 0.5189; 0.5040 0.2593 0.2775; 0.5069 0.2474 0.7742; 0.4980 0.4986 0.0279; 0.4860 0.5068 0.5308; 0.5114 0.7430 0.2750; 0.5086 0.7409 0.7707; 0.7527 0.9908 0.2797; 0.7559 0.0025 0.7605; 0.7528 0.2620 0.0030; 0.7448 0.2557 0.5236; 0.7602 0.5064 0.2746; 0.7548 0.5032 0.7718; 0.7401 0.7496 0.0163; 0.7381 0.7433 0.5270", "O": "0.1177 0.1270 0.1395; 0.1113 0.1224 0.4103; 0.1444 0.1225 0.6414; 0.1149 0.1272 0.8739; 0.1280 0.4471 0.1383; 0.1592 0.3726 0.3909; 0.0863 0.3647 0.6245; 0.1333 0.3862 0.8721; 0.1010 0.6105 0.3785; 0.1462 0.6201 0.6440; 0.1066 0.6313 0.9044; 0.1151 0.7992 0.1262; 0.1433 0.8509 0.3861; 0.0798 0.8610 0.6268; 0.1509 0.8708 0.8675; 0.4478 0.1281 0.1384; 0.3690 0.1480 0.4001; 0.3957 0.1400 0.6428; 0.3731 0.1149 0.8817; 0.3775 0.3883 0.1608; 0.4038 0.3910 0.3970; 0.3382 0.3913 0.6406; 0.4061 0.3814 0.8891; 0.3872 0.6373 0.1415; 0.3538 0.6369 0.3979; 0.3929 0.6430 0.6445; 0.3597 0.6199 0.8918; 0.3523 0.8936 0.0947; 0.4205 0.8792 0.3799; 0.3272 0.9068 0.6064; 0.3946 0.8700 0.8604; 0.6046 0.1016 0.3745; 0.6424 0.1212 0.6421; 0.6136 0.1325 0.9056; 0.6078 0.3540 0.1197; 0.6590 0.3519 0.3683; 0.5869 0.3632 0.6223; 0.6474 0.3766 0.8716; 0.6467 0.6203 0.1432; 0.6019 0.6030 0.3923; 0.6420 0.6153 0.6476; 0.6057 0.6252 0.8984; 0.6008 0.8794 0.1396; 0.6626 0.8434 0.3791; 0.5843 0.8655 0.6333; 0.6435 0.8773 0.8892; 0.8036 0.1231 0.1398; 0.8455 0.1291 0.4073; 0.8963 0.1266 0.6457; 0.8555 0.1298 0.8808; 0.8528 0.3857 0.1333; 0.8843 0.4037 0.4075; 0.8397 0.3740 0.6519; 0.8940 0.3708 0.8950; 0.9070 0.6164 0.1520; 0.8509 0.6494 0.3921; 0.8942 0.6290 0.6443; 0.8537 0.6206 0.9000; 0.8470 0.8572 0.1383; 0.9155 0.9102 0.3593; 0.8289 0.8947 0.6053; 0.8821 0.8644 0.8545"}}, "notes_on_the_results": {"doubts": ["The cell that is listed as the polar phase is strongly distorted, and lies 27% of the way to the tetragonal phase. The other energies count from it."]}, "run_times": ["tighter r²SCAN+rVV10 relaxations of the phases in our DFT code, 5 runs (94 atoms): 69 to 94 s each on 8 vCPUs (AMD EPYC 9755).", "one route's r²SCAN+rVV10 relaxations and elastic bands in our DFT code, with starts and steps from PET-MAD, 4 runs (94 atoms): 299 to 1,649 s each on 8 vCPUs (AMD EPYC 9755, Intel Xeon 6975P-C).", "a search for paths with PET-MAD, and its r²SCAN+rVV10 saddles in our DFT code, 2 runs (94 atoms): 610 to 1,688 s each on 16 vCPUs (Intel Xeon 6975P-C, Intel Xeon Platinum 8375C).", "r²SCAN+rVV10 single points in our DFT code, with a search for lower electronic states and Bader charges (94 atoms): 1,882 s on 8 vCPUs (AMD EPYC 9755).", "the phases, bands and saddle relaxed again in r²SCAN, in our DFT code, with steps from PET-MAD (94 atoms): 2,005 s on 8 vCPUs (AMD EPYC 9755).", "tighter r²SCAN relaxations of the phases in our DFT code (94 atoms): 496 s on 8 vCPUs (AMD EPYC 9755).", "r²SCAN single points in our DFT code, with a search for lower electronic states (94 atoms): 1,168 s on 8 vCPUs (AMD EPYC 9755).", "the phases, bands and saddle relaxed again in PBEsol, in our DFT code, with steps from PET-MAD (94 atoms): 1,405 s on 8 vCPUs (AMD EPYC 9755).", "tighter PBEsol relaxations of the phases in our DFT code (94 atoms): 385 s on 8 vCPUs (AMD EPYC 9755).", "PBEsol single points in our DFT code, with a search for lower electronic states (94 atoms): 220 s on 8 vCPUs (AMD EPYC 9755).", "the phases, bands and saddle relaxed again in LDA, in our DFT code, with steps from PET-MAD (94 atoms): 3,477 s on 8 vCPUs (AMD EPYC 9755).", "tighter LDA relaxations of the phases in our DFT code (94 atoms): 308 s on 8 vCPUs (AMD EPYC 9755).", "LDA single points in our DFT code, with a search for lower electronic states (94 atoms): 248 s on 8 vCPUs (AMD EPYC 9755).", "HSE06 single points in our DFT code, with a search for lower electronic states (94 atoms): 76 s on one H100.", "r²SCAN+rVV10 single points in our DFT code, with a search for lower electronic states and Berry phases (94 atoms): 2,160 s on 8 vCPUs (AMD EPYC 9755).", "r²SCAN single points in our DFT code, with a search for lower electronic states and Berry phases (94 atoms): 2,497 s on 8 vCPUs (AMD EPYC 9755).", "PBEsol single points in our DFT code, with a search for lower electronic states and Berry phases (94 atoms): 582 s on 8 vCPUs (AMD EPYC 9755).", "LDA single points in our DFT code, with a search for lower electronic states and Berry phases (94 atoms): 695 s on 8 vCPUs (AMD EPYC 9755)."]}